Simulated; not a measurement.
{"formula": "SrMgSbI", "space_group": "R-3m", "property": "electric field gradients and quadrupole couplings", "method": {"name": "r²SCAN+rVV10", "program": "dft", "known_error": "In our tests on 74 crystals, 83 quadrupole couplings of various elements lay typically 10% from the measured ones, and within 25% four times in five, though small ones can be far off."}, "notes": ["The gradients are for atoms at rest. Vzz is the tensor's principal value of largest size. A coupling is the size of eQVzz/h, for the isotope's tabulated quadrupole moment Q (Stone, IAEA, INDC(NDS)-0833, 2021).", "Spin–orbit coupling is left out, which can move the gradients at and beside Sb and I. In our tests it moved some heavy elements' by next to nothing, and Bi's in Bi₂Se₃ by over half.", "The remaining notes are on the crystal's structure and ground state.", "The gap in r²SCAN+rVV10 is typically 20 to 30% too narrow, by our tests.", "With spin–orbit coupling a gap in r²SCAN+rVV10 is usually too narrow, so it needn't be nearer the real one than the gap without."], "values": {"sites": {"Sr": {"Vzz_1e21_V_per_m2": 0.2, "asymmetry": 0.0, "isotope": "87Sr", "quadrupole_coupling_size_MHz": 1.48, "highest_NQR_line_MHz": 0.247}, "Mg": {"Vzz_1e21_V_per_m2": 0.028, "asymmetry": 0.0, "isotope": "25Mg", "quadrupole_coupling_size_MHz": 0.136, "highest_NQR_line_MHz": 0.041}, "Sb": {"Vzz_1e21_V_per_m2": -0.61, "asymmetry": 0.0, "isotope": "121Sb", "quadrupole_coupling_size_MHz": 8.02, "highest_NQR_line_MHz": 2.41}, "I": {"Vzz_1e21_V_per_m2": -1.07, "asymmetry": 0.0, "Vzz_axis": "along c", "isotope": "127I", "quadrupole_coupling_size_MHz": 17.9, "highest_NQR_line_MHz": 5.36}}}, "structure": {"cell": {"a": 4.714, "c": 44.465}, "sites": [["Sr", "6c", 0, 0, 0.0882], ["Mg", "6c", 0, 0, 0.3109], ["Sb", "6c", 0, 0, 0.376], ["I", "6c", 0, 0, 0.2044]], "relaxed_in": "r²SCAN+rVV10", "starting_structure": "a calculated one from the Alexandria database"}, "ground_state": {"method": "r²SCAN+rVV10", "program": "dft", "energy_above_hull_meV_per_atom": 8, "magnetic_order": "none"}, "notes_on_the_results": {"notes": ["By Löwdin's projections, I's p orbital along the axis of Vzz holds 1.79 electrons, and the two across it 1.77 each on average. These counts move charge from anions to cations, so they compare only between sites with like neighbours, and to about 0.03 electron. In our tests an imbalance of under 0.2 electron followed the gradient poorly."]}, "run_times": {"this_property": ["r²SCAN+rVV10 single point with electric field gradients (8 atoms, 128 k-points): 33 s on 4 vCPUs (Intel Xeon).", "r²SCAN+rVV10 single point (8 atoms, 128 k-points): 23 s on 4 vCPUs (Intel Xeon).", "Together these used 3.7 vCPU-minutes."]}}